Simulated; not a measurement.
{"formula": "TiO", "space_group": "P-62m", "property": "magnetic ground state among collinear orders", "method": {"name": "r²SCAN", "program": "dft", "known_error": "On oxides and halides that come out as metals without a U in our tests, it told rightly whether a magnet has a net moment or is an antiferromagnet in 25 of 44, and gave moments to 32 of 38 that have no magnetic order."}, "caution": "Some of these results are doubtful; see the notes after them.", "structure": {"cell": {"a": 4.979, "c": 2.866}, "sites": [["Ti", "1a", 0, 0, 0], ["Ti", "2d", "1/3", "2/3", 0.5], ["O", "3f", 0.3942, 0, 0]], "relaxed_in": "r²SCAN", "starting_structure": "a calculated one from the Materials Project"}, "values": {"magnetic_order": "none", "kind_of_order_is_decided_in_this_method": true, "net_moment_μB_per_formula_unit": 0.0}, "ground_state": {"method": "r²SCAN", "program": "dft", "energy_above_hull_meV_per_atom": 0}, "notes_on_the_results": {"notes": ["In r²SCAN+U the crystal comes out antiferromagnetic instead.", "No lower state came from starting with parallel or opposed spins."]}}